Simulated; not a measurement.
{"formula": "SrLaAuTe3", "space_group": "Pnma", "property": "electric field gradients and quadrupole couplings", "method": {"name": "r²SCAN+rVV10", "program": "dft", "known_error": "These runs use's own PAW data, which differ from the ground state's."}, "notes": ["The gradients are for atoms at rest. Vzz is the tensor's principal value of largest size. A coupling is the size of eQVzz/h, for the isotope's tabulated quadrupole moment Q (Stone, IAEA, INDC(NDS)-0833, 2021). A site's number counts its element's sites in the structure's order.", "Spin–orbit coupling is left out, which can move the gradients at and beside Au and Te. In our tests it moved some heavy elements' by next to nothing, and Bi's in Bi₂Se₃ by over half.", "The remaining notes are on the crystal's structure and ground state.", "Without spin–orbit coupling, a narrow gap in r²SCAN+rVV10 of a compound of Sb, Te, Hg or Tl can be too wide as well as too narrow.", "With spin–orbit coupling a gap in r²SCAN+rVV10 is usually too narrow, so it needn't be nearer the real one than the gap without."], "caution": "The crystal's structure or ground state is in some doubt; see the notes after the results.", "values": {"sites": {"Sr": {"Vzz_1e21_V_per_m2": 2.46, "asymmetry": 0.77, "isotope": "87Sr", "quadrupole_coupling_size_MHz": 18.1, "highest_NQR_line_MHz": 2.87}, "La": {"Vzz_1e21_V_per_m2": 3.54, "asymmetry": 0.74, "isotope": "139La", "quadrupole_coupling_size_MHz": 17.6, "highest_NQR_line_MHz": 3.56}, "Au": {"Vzz_1e21_V_per_m2": 41.6, "asymmetry": 0.13, "Vzz_axis": "at 86° to its shortest bond (to Te)", "isotope": "197Au", "quadrupole_coupling_size_MHz": 550, "highest_NQR_line_MHz": 276}, "Te1": {"Vzz_1e21_V_per_m2": -2.7, "asymmetry": 0.13}, "Te2": {"Vzz_1e21_V_per_m2": -31.9, "asymmetry": 0.68}, "Te3": {"Vzz_1e21_V_per_m2": 29.6, "asymmetry": 0.04}}}, "structure": {"cell": {"a": 13.075, "b": 4.572, "c": 12.569}, "sites": [["Sr", "4c", 0.2022, 0.25, 0.024], ["La", "4c", 0.0229, 0.25, 0.3198], ["Au", "4c", 0.2928, 0.25, 0.7604], ["Te", "4c", 0.1122, 0.25, 0.5623], ["Te", "4c", 0.3001, 0.25, 0.3194], ["Te", "4c", 0.4604, 0.25, 0.6327]], "relaxed_in": "r²SCAN+rVV10", "starting_structure": "a calculated one from the Open Quantum Materials Database"}, "ground_state": {"method": "r²SCAN+rVV10", "program": "dft", "energy_above_hull_meV_per_atom": 45, "magnetic_order": "none"}, "notes_on_the_results": {"notes": ["Among the atoms of Au, Vzz lies along 2 different directions.", "By Löwdin's projections in the DFT code, Au's d orbitals hold 9.71 electrons, and dxy + dx²−y² − (dxz + dyz)/2 − dz² is −0.02, with z along the axis of Vzz. These counts move charge from anions to cations, so they compare only between sites with like neighbours, and to about 0.03 electron. A positive imbalance makes Vzz more positive, but uneven p orbitals, which aren't counted, often outweigh it.", "The gradient at Au is less sure than the known error says. Those of linear gold(I) were 11 to 38% too small, and those of square-planar gold(III) up to 1.9 mm/s off, most of all where the measured one is near zero.", "The remaining notes are on the crystal's structure and ground state.", "The ground state's band edges weren't searched for again with spin–orbit coupling, so its gap with that may be too wide."]}, "run_times": {"this_property": ["r²SCAN+rVV10 single point with electric field gradients (24 atoms, 48 k-points): 2.1 min on 4 vCPUs (Intel Xeon).", "r²SCAN+rVV10 single point (24 atoms, 48 k-points): 56 s on 16 vCPUs (Intel Xeon).", "Together these used 23 vCPU-minutes."]}}